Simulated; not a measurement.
{"formula": "Co(BrO4)2·6H2O", "space_group": "P-3m1", "property": "electric field gradients and quadrupole couplings", "method": {"name": "r²SCAN+rVV10", "program": "dft", "known_error": "In our tests on 74 crystals, none a known magnet or with a U, 83 quadrupole couplings lay typically 10% from the measured ones, but small ones can be far off, and in four salts with nearly degenerate d orbitals Fe's Mössbauer splittings were mostly 1.6 to 3 times too large."}, "notes": ["The gradients are for atoms at rest. Vzz is the tensor's principal value of largest size. A coupling is the size of eQVzz/h, for the isotope's tabulated quadrupole moment Q (Stone, IAEA, INDC(NDS)-0833, 2021). A site's number counts its element's sites in the structure's order.", "The gradients are those of the magnetic state, whose order, uneven filling of the orbitals or slight distortion can give a site a gradient or an asymmetry that the structure's symmetry forbids. Where it makes a site's atoms differ, the largest is given. An NQR line leaves out the hyperfine field of that order, which would split it.", "Our tests had no ²H. Where water or a CH₃, NH₃ or NH₄ group turns, a measured coupling is an average, and can be far smaller.", "The remaining notes are on the crystal's structure and ground state.", "Without a U, the gap in r²SCAN+rVV10 of a compound with moments on an open d shell can be several times too narrow.", "r²SCAN+rVV10 can choose the wrong magnetic order, or give one to a crystal that really has none."], "caution": "The crystal's structure or ground state is in some doubt; see the notes after the results.", "values": {"sites": {"Co": {"Vzz_1e21_V_per_m2": 10.8, "asymmetry": 0.0, "isotope": "59Co", "quadrupole_coupling_size_MHz": 110, "highest_NQR_line_MHz": 23.6}, "H": {"Vzz_1e21_V_per_m2": 3.92, "asymmetry": 0.12, "isotope": "2H", "quadrupole_coupling_size_MHz": 0.271, "highest_NQR_line_MHz": 0.211}, "Br": {"Vzz_1e21_V_per_m2": -0.64, "asymmetry": 0.0, "Vzz_axis": "along c (towards a neighbouring O)", "isotope": "79Br", "quadrupole_coupling_size_MHz": 4.79, "highest_NQR_line_MHz": 2.4}, "O1": {"Vzz_1e21_V_per_m2": 22.5, "asymmetry": 0.0, "isotope": "17O", "quadrupole_coupling_size_MHz": 13.9, "highest_NQR_line_MHz": 4.17}, "O2": {"Vzz_1e21_V_per_m2": -15.1, "asymmetry": 0.7, "isotope": "17O", "quadrupole_coupling_size_MHz": 9.32, "highest_NQR_line_MHz": 2.59}, "O3": {"Vzz_1e21_V_per_m2": 22.3, "asymmetry": 0.08, "isotope": "17O", "quadrupole_coupling_size_MHz": 13.8, "highest_NQR_line_MHz": 4.14}}}, "structure": {"cell": {"a": 7.809, "c": 5.302}, "sites": [["Co", "1a", 0, 0, 0], ["H", "12j", 0.0687, 0.3375, 0.2251], ["Br", "2d", "1/3", "2/3", 0.6688], ["O", "2d", "1/3", "2/3", 0.3637], ["O", "6i", 0.1263, 0.8737, 0.2204], ["O", "6i", 0.4462, 0.5538, 0.7749]], "relaxed_in": "r²SCAN+rVV10", "starting_structure": "a measured one from the Crystallography Open Database"}, "ground_state": {"method": "r²SCAN+rVV10", "program": "dft", "energy_above_hull_meV_per_atom": 160, "magnetic_order": "ferromagnetic", "kind_of_order_is_decided_in_this_method": false}, "notes_on_the_results": {"notes": ["By Löwdin's projections, Br's p orbital along the axis of Vzz holds 0.97 electrons, and the two across it 0.98 each on average. These counts move charge from anions to cations, so they compare only between sites with like neighbours, and to about 0.03 electron. In our tests an imbalance of under 0.2 electron followed the gradient poorly.", "The remaining notes are on the crystal's structure and ground state.", "Its volume ends 8% smaller and its cell's c ends 6% shorter than in the measured structure from which it began. The calculation leaves out thermal and zero-point expansion.", "The magnetic order is undecided, since the lowest states are too close to rank with confidence."]}, "run_times": {"this_property": ["r²SCAN+rVV10 single point with electric field gradients (29 atoms, 288 k-points, spin-polarised): 44 s on 16 vCPUs (AMD EPYC).", "r²SCAN+rVV10 single point (29 atoms, 288 k-points, spin-polarised): 36 s on 16 vCPUs (AMD EPYC).", "Together these used 21 vCPU-minutes."]}}